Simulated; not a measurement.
{"material": "amorphous HfSiO₄", "defect": "Bi in place of Hf", "method": "These results are calculated by density functional theory, in the hybrid HSE06 unless a key names another functional. The film is modelled by 6 periodic cells, with no surface, which were chosen from 8 for a low energy, a wide gap and few dangling bonds. First the learned potential PET-MAD-S 1.6 quenched them from the melt at about 70 K/ps, with springs to keep hot anions from pairing. r²SCAN then aged each by keeping whichever of over 100 local disturbances lowered it, and r²SCAN+rVV10 relaxed it to zero stress. Plain r²SCAN then relaxed its atoms once more. Each site is a random Hf atom of a cell. The film only relaxes about the defect, and isn't melted or annealed with it, so an impurity that was there during growth may be bonded otherwise. Our plane-wave PAW DFT code relaxed each charge at fixed volume and spin, first in r²SCAN (500 eV) from distorted starts and from the neighbouring charges' structures, and then in HSE06 (450 eV) from the best of those, at Γ. Spin–orbit coupling and zero-point motion are left out. Charged cells have Kumagai and Oba's correction, and vertical levels that of Gake et al., both in our own code, with the film's dielectric constants from perturbation theory in r²SCAN, at Γ in one to three of its cells.", "known_error": "In our tests, mostly on vacancies, H and main-group guests in oxides and nitrides, a site's thermodynamic level in HSE06 moved by 0.05 eV in VASP at the same structures (root mean square), by 0.2 in a cell four times as large, and by 0.2 with 60% more starts, which moved a mean of six sites by 0.1. Most hardly moved, and a few by 1 eV or more. Those starts moved HSE06's vertical levels by 0.4 eV, and formation energies in both HSE06 and r²SCAN by 0.2, apart from two sites in Si₃N₄. Where we compared them, HSE06's gaps of such cells lay from about 1.5 eV under measured ones (SiO₂ and AlN) to about 1 over (Nb₂O₅), so whether a level near an edge is in a real film's gap isn't settled.", "check_against_measurements": "In HSE06, eleven vertical levels in amorphous oxides were 0.9 eV from measured absorption, photoemission and detrapping energies (root mean square), which misses our bar of 0.6, though an absorption also has the attraction that these leave out. The error in a change was 1.2 eV, against 2.1 for predicting none. HSE06's thermodynamic levels in two silicate glasses failed against redox potentials in melts: under 80% of pairs were in order, and changes were worse than predicting none. A melt compensates each charge and these cells don't, and the errors follow the defect's charge, by about 1 eV for each unit.", "definitions": "A level is the Fermi level at which two relaxed charges are equal in energy, whatever barrier lies between them. A vertical level keeps the atoms of its first charge, and has no attraction between electron and hole. Each method's edges are its own highest filled and lowest empty levels of the same cell with nothing added. They can be tail states, and they and the film's own traps can lie on the miscoordinated atoms that a fast quench leaves. U is the level at which a charge gains an electron less that at which it loses one. It is given only at sites where every carrier is on or beside the defect, and the spin on the Bi changes in both steps with no bond between anions made or broken, so its mean needn't be the difference of the mean levels. A carrier counts as spread if under about half of it lies in a sphere of 15 atoms' volume. So small a cell can't hold a shallow, hydrogen-like state. A state with no unpaired electron is spin-restricted. Each method has its own state of each charge, which is the lowest that it found, except that one with a spread carrier has to be 0.7 eV lower to count, and one with a carrier trapped elsewhere 0.5 eV. Charges that weren't tried can be lower, as the film itself can trap further carriers. A bond is any contact within 0.45 Å of the covalent radii's sum that no third atom bridges at over 80°. Formation energies have the Fermi level at the method's own valence edge, and exchange atoms with rhombohedral Bi and hcp Hf. They leave out what the glass itself gained, where undoing the defect shows a gain. If the Bi held all the change, its formal valence would be the charge plus 4. An atom's spin or share is that in its Voronoi cell.", "charges_tried": ["+1", "0", "−1", "−2"], "site": "1 of 6", "place_angstrom": [2.67, 8.62, 6.15], "bonds_of_the_Hf_that_was_there_in_r2scan": "O at 2.08, O at 2.09, O at 2.12, O at 2.14, O at 2.14, O at 2.21, O at 2.37, O at 2.40 Å", "the_host_cells_atoms_by_number_of_bonds_in_r2scan": {"Hf": {"5": 2, "6": 12, "7": 2, "8": 2}, "O": {"2": 36, "3": 31, "4": 5}, "Si": {"4": 17, "5": 1}}, "structure_before_relaxing_made_from_the_r2scan_host": {"lattice_angstrom": [[11.572, 0.355, 0.356], [0.357, 11.033, -0.283], [0.352, -0.285, 11.253]], "positions_angstrom": {"Hf1": [3.25, 3.2, 6.67], "Hf2": [8.77, 5.44, 6.01], "Hf3": [0.59, 6.2, 6.61], "Hf4": [2.84, 6.57, 9.41], "Hf5": [0.67, 9.71, -0.12], "Hf6": [3.5, 2.41, 3.36], "Hf7": [0.32, 1.63, 1.77], "Hf8": [6.57, 3.13, 6.55], "Hf9": [3.47, 0.75, 0.31], "Hf10": [0.49, 3.52, 4.79], "Hf11": [5.27, 6.72, 6.67], "Hf12": [10.59, 7.65, 10.1], "Hf13": [1.68, 0.74, 9.2], "Hf14": [11.48, 4.37, 10.07], "Hf15": [1.31, 0.48, 5.88], "Hf16": [6.05, 4.79, 9.26], "Hf17": [9.54, 1.51, 6.75], "O18": [0.95, 11.45, 3.17], "O19": [2.25, 2.2, 5.0], "O20": [1.36, 9.3, 1.7], "O21": [9.23, 7.22, 6.86], "O22": [10.44, 0.63, 1.52], "O23": [2.72, 4.37, 1.02], "O24": [3.57, 7.61, -0.39], "O25": [12.03, 2.6, 9.55], "O26": [6.79, 7.86, 6.3], "O27": [2.51, 6.87, 7.48], "O28": [1.27, 7.74, 10.05], "O29": [8.77, 8.81, 4.76], "O30": [7.35, 1.3, 6.93], "O31": [4.82, 6.25, 8.56], "O32": [0.79, 5.78, 1.98], "O33": [4.19, 7.6, 5.08], "O34": [7.98, 6.93, 1.69], "O35": [8.7, 7.55, 10.51], "O36": [-0.24, 2.93, 3.08], "O37": [8.14, 6.01, 4.29], "O38": [10.87, 5.4, 5.78], "O39": [4.35, 8.7, 7.47], "O40": [11.38, 2.32, 6.17], "O41": [5.96, 10.83, 7.88], "O42": [2.33, 1.64, 7.45], "O43": [4.88, 3.63, 7.69], "O44": [1.59, -0.82, 7.57], "O45": [10.54, 9.04, 8.75], "O46": [7.94, 2.31, 10.97], "O47": [0.63, 8.27, 6.69], "O48": [7.37, 4.51, 2.29], "O49": [1.61, 0.21, 11.35], "O50": [9.88, 5.38, 2.55], "O51": [4.13, 5.16, 5.46], "O52": [1.75, 9.58, 4.54], "O53": [8.53, -0.8, 2.84], "O54": [9.13, 0.39, 5.13], "O55": [3.86, 10.68, 9.33], "O56": [8.26, 9.83, 7.06], "O57": [7.31, 3.33, 8.68], "O58": [2.26, 4.65, 9.83], "O59": [8.8, 3.46, 6.42], "O60": [4.78, 4.02, 10.45], "O61": [3.35, 6.24, 2.9], "O62": [3.01, 2.12, 10.37], "O63": [1.59, 4.37, 6.51], "O64": [11.44, 6.11, 8.83], "O65": [4.05, 9.95, 0.64], "O66": [9.31, 1.62, 8.73], "O67": [11.15, 5.99, 11.46], "O68": [11.04, 9.53, 3.81], "O69": [12.18, 10.65, 9.55], "O70": [4.76, 1.98, 5.74], "O71": [7.08, 1.96, 2.25], "O72": [11.33, 11.1, 6.94], "O73": [7.05, 5.64, 10.69], "O74": [2.15, 4.15, 3.54], "O75": [9.59, 4.01, 9.84], "O76": [5.38, 1.24, 0.36], "O77": [3.33, -0.32, 5.83], "O78": [6.33, 10.63, 5.29], "O79": [10.3, 9.41, 0.4], "O80": [6.86, 3.3, 4.59], "O81": [6.02, 8.14, 0.68], "O82": [4.99, 3.48, 2.77], "O83": [5.7, 8.91, 9.7], "O84": [4.37, 0.65, 3.6], "O85": [2.46, 1.77, 1.84], "O86": [7.9, 0.17, 0.53], "O87": [1.85, 6.72, 5.0], "O88": [11.48, 3.96, 0.87], "O89": [6.81, 5.27, 6.91], "Si90": [6.59, 3.31, 3.01], "Si91": [7.07, 10.86, 6.71], "Si92": [3.26, 3.67, 10.72], "Si93": [2.26, 5.2, 2.3], "Si94": [9.12, -0.37, 1.41], "Si95": [0.91, 9.81, 3.16], "Si96": [11.12, 5.43, 1.56], "Si97": [4.96, 9.76, 8.54], "Si98": [8.31, 8.41, 6.26], "Si99": [9.52, 10.05, 4.04], "Si100": [4.74, 8.7, -0.11], "Si101": [7.26, 7.19, 0.26], "Si102": [11.75, 9.94, 8.05], "Si103": [6.94, 1.49, 0.7], "Si104": [8.58, 2.77, 9.56], "Si105": [3.35, 6.29, 4.53], "Si106": [4.61, 0.39, 5.17], "Si107": [8.31, 5.74, 2.7], "Bi108": [2.67, 8.62, 6.15]}}, "gap_in_hse06_ev": 5.88, "gap_in_r2scan_ev": 4.72, "levels": [{"charges": "+1/0", "above_valence_edge_in_hse06_ev": 1.89, "below_conduction_edge_in_hse06_ev": 3.99, "above_valence_edge_in_r2scan_ev": 0.84, "notes_on_hse06": ["Here the spin changes on the atoms beside the Bi, and hardly on the Bi itself."]}, {"charges": "0/−1", "above_valence_edge_in_hse06_ev": 1.26, "below_conduction_edge_in_hse06_ev": 4.62, "above_valence_edge_in_r2scan_ev": 0.62, "notes_on_hse06": ["Here the spin changes on the atoms beside the Bi, and hardly on the Bi itself."]}, {"charges": "−1/−2", "above_valence_edge_in_hse06_ev": 5.65, "below_conduction_edge_in_hse06_ev": 0.23, "above_valence_edge_in_r2scan_ev": 4.76}, {"charges": "+1/−1", "above_valence_edge_in_hse06_ev": 1.57, "below_conduction_edge_in_hse06_ev": 4.31, "above_valence_edge_in_r2scan_ev": 0.73}], "vertical_levels": [{"from_charge": "+1", "to_charge": "0", "above_valence_edge_in_hse06_ev": 5.91, "below_conduction_edge_in_hse06_ev": -0.03, "notes_on_hse06": ["Here it lies within the conduction band."]}, {"from_charge": "0", "to_charge": "−1", "above_valence_edge_in_hse06_ev": 3.0, "below_conduction_edge_in_hse06_ev": 2.88}, {"from_charge": "−1", "to_charge": "0", "above_valence_edge_in_hse06_ev": 0.09, "below_conduction_edge_in_hse06_ev": 5.79}, {"from_charge": "−2", "to_charge": "−1", "above_valence_edge_in_hse06_ev": 3.25, "below_conduction_edge_in_hse06_ev": 2.63}], "states_in_hse06": [{"charge": "+1", "unpaired_electrons": 0, "lowest_of_the_charges_tried_at_fermi_levels": "below 1.57 eV", "formation_energy_in_r2scan_ev": 7.81, "correction_included_in_hse06_ev": 0.12, "bonds_of_the_added_Bi": "O at 2.30, O at 2.42, O at 2.42, O at 2.42, O at 2.43, O at 2.47, O at 2.48, O at 2.52 Å", "new_bonds_between_anions": ["O44–O69 at 1.44 Å"], "unpaired_electrons_tried_in_either_method": [0], "starts": {"HSE06": 1, "r²SCAN": 18}, "largest_force_ev_per_angstrom": 0.017, "relaxed_positions_of_atoms_that_moved_over_0.15_angstrom": {"Hf4": [2.97, 6.41, 9.46], "Hf5": [1.63, 9.29, 0.32], "Hf6": [3.47, 2.61, 3.33], "Hf7": [0.24, 1.63, 1.49], "Hf10": [0.42, 3.41, 4.72], "Hf11": [5.58, 6.96, 6.88], "Hf12": [10.77, 7.79, 10.36], "Hf13": [1.8, 0.84, 9.29], "Hf15": [1.34, 0.58, 6.05], "O18": [0.88, 10.74, 1.96], "O20": [1.75, 8.49, 2.11], "O21": [9.51, 7.37, 6.63], "O22": [10.15, 1.23, 1.17], "O24": [3.38, 7.92, -0.33], "O25": [11.99, 2.51, 9.82], "O26": [7.05, 7.99, 6.27], "O27": [2.45, 6.77, 7.62], "O28": [1.37, 7.52, 10.24], "O29": [8.75, 8.9, 4.51], "O30": [7.38, 1.33, 6.73], "O31": [4.99, 6.52, 8.73], "O32": [0.74, 5.93, 1.8], "O33": [4.47, 6.78, 5.24], "O34": [7.82, 6.82, 1.86], "O35": [8.87, 7.71, 10.89], "O36": [-0.27, 2.38, 3.2], "O37": [8.07, 5.88, 4.4], "O39": [4.65, 8.78, 7.48], "O41": [6.3, 10.79, 7.98], "O43": [4.87, 4.07, 7.49], "O44": [1.81, -0.77, 7.79], "O47": [0.58, 8.21, 6.55], "O48": [7.52, 4.32, 2.35], "O49": [1.71, 0.0, 11.19], "O50": [9.9, 5.43, 2.69], "O51": [3.76, 4.29, 4.87], "O52": [1.66, 10.07, 4.42], "O53": [8.9, -0.7, 2.64], "O54": [9.37, 0.37, 5.01], "O55": [4.07, 10.85, 9.3], "O56": [8.53, 9.97, 6.83], "O57": [7.13, 3.21, 8.72], "O58": [1.97, 4.6, 9.84], "O60": [4.4, 4.57, 10.18], "O61": [3.32, 6.08, 2.89], "O65": [3.86, 9.99, 0.71], "O66": [9.21, 1.54, 8.64], "O67": [10.92, 5.94, 11.46], "O68": [11.13, 9.3, 3.84], "O69": [12.75, 10.26, 8.86], "O70": [4.82, 1.91, 6.15], "O71": [7.15, 1.78, 2.22], "O73": [7.13, 5.77, 10.67], "O74": [1.78, 4.08, 3.29], "O75": [9.49, 3.93, 9.69], "O76": [5.48, 1.05, 0.34], "O77": [3.3, -0.22, 5.97], "O79": [10.85, 9.7, 0.36], "O80": [6.65, 3.19, 4.55], "O82": [5.06, 3.34, 2.47], "O83": [5.76, 9.03, 9.85], "O84": [4.37, 0.91, 3.8], "O86": [8.0, 0.02, 0.4], "O87": [1.94, 6.43, 5.04], "O89": [7.01, 5.43, 7.2], "Si90": [6.6, 3.13, 2.94], "Si92": [3.11, 3.77, 10.68], "Si93": [2.12, 5.24, 2.21], "Si94": [9.4, -0.19, 1.2], "Si95": [0.97, 9.55, 3.06], "Si97": [5.16, 9.86, 8.6], "Si98": [8.54, 8.52, 6.05], "Si99": [9.69, 10.05, 3.87], "Si101": [7.29, 7.26, 0.39], "Si102": [11.48, 9.72, 7.83], "Si103": [7.05, 1.32, 0.66], "Si104": [8.49, 2.66, 9.51], "Si105": [3.36, 5.83, 4.51], "Si106": [4.6, 0.48, 5.33], "Si107": [8.29, 5.64, 2.82], "Bi108": [2.79, 8.51, 5.97]}}, {"charge": "0", "unpaired_electrons": 1, "carriers": "on or beside the defect", "formation_energy_in_r2scan_ev": 8.65, "bonds_of_the_added_Bi": "O at 2.19, O at 2.25, O at 2.28, O at 2.44, O at 2.47, O at 2.51 Å", "atoms_with_most_spin": [{"atom": "O44", "spin": 0.69, "from_the_added_atom_angstrom": 2.3, "bonds": "Hf at 2.15, Hf at 2.21, Bi at 2.28 Å"}, {"atom": "O69", "spin": 0.19, "from_the_added_atom_angstrom": 3.8, "bonds": "Si at 1.67, Hf at 2.12, Hf at 2.35 Å"}, {"atom": "O77", "spin": 0.1, "from_the_added_atom_angstrom": 2.5, "bonds": "Si at 1.61, Hf at 2.12, Bi at 2.51 Å"}], "other_minima": [{"uncorrected_energy_over_this_in_hse06_ev": 0.06, "unpaired_electrons": 1}], "unpaired_electrons_tried_in_either_method": [1], "starts": {"HSE06": 2, "r²SCAN": 23}, "largest_force_ev_per_angstrom": 0.03, "relaxed_positions_of_atoms_that_moved_over_0.15_angstrom": {"Hf2": [8.83, 5.47, 6.15], "Hf3": [0.59, 6.08, 6.75], "Hf4": [2.98, 6.39, 9.48], "Hf5": [1.24, 9.35, -0.18], "Hf6": [3.49, 2.7, 3.34], "Hf9": [3.54, 0.86, 0.39], "Hf11": [5.55, 6.98, 6.9], "Hf14": [11.33, 4.31, 10.1], "O18": [0.94, 11.42, 2.9], "O20": [1.57, 9.12, 1.74], "O21": [9.48, 7.34, 6.72], "O22": [10.29, 0.99, 1.42], "O24": [3.21, 8.28, -0.56], "O25": [11.96, 2.47, 9.83], "O26": [7.04, 7.96, 6.26], "O27": [2.51, 6.53, 7.65], "O28": [1.2, 7.36, 10.07], "O29": [8.85, 8.83, 4.58], "O30": [7.37, 1.32, 6.71], "O31": [5.03, 6.54, 8.79], "O32": [0.73, 5.99, 1.74], "O33": [4.5, 6.74, 5.24], "O34": [7.67, 6.82, 1.88], "O35": [8.67, 7.58, 10.81], "O36": [-0.52, 2.78, 3.16], "O37": [8.06, 5.9, 4.44], "O39": [4.68, 8.79, 7.51], "O41": [6.22, 10.88, 7.94], "O43": [4.83, 4.01, 7.52], "O44": [1.96, -0.69, 7.57], "O45": [10.38, 9.04, 8.83], "O47": [0.7, 8.22, 6.83], "O48": [7.61, 4.31, 2.39], "O49": [1.71, 0.05, 11.33], "O50": [9.88, 5.63, 2.69], "O51": [3.72, 4.31, 4.88], "O52": [1.61, 9.73, 4.54], "O53": [8.66, -0.76, 2.66], "O54": [9.32, 0.34, 5.03], "O55": [4.02, 10.8, 9.35], "O56": [8.46, 9.96, 6.87], "O57": [7.09, 3.16, 8.72], "O58": [1.88, 4.58, 9.87], "O60": [4.29, 4.62, 10.15], "O63": [1.46, 4.25, 6.61], "O64": [11.2, 6.07, 8.85], "O65": [4.23, 10.11, 0.83], "O66": [9.17, 1.5, 8.66], "O67": [10.84, 5.91, 11.44], "O68": [11.1, 9.45, 3.59], "O69": [12.54, 10.33, 9.35], "O70": [4.8, 1.9, 6.13], "O72": [11.42, 11.05, 7.06], "O74": [1.75, 4.11, 3.29], "O75": [9.48, 3.93, 9.6], "O79": [10.64, 9.58, 0.33], "O80": [6.64, 3.22, 4.57], "O81": [5.71, 7.87, 0.62], "O82": [5.07, 3.47, 2.49], "O83": [5.85, 9.08, 9.84], "O84": [4.45, 1.01, 3.73], "O86": [7.97, 0.11, 0.4], "O87": [1.91, 6.44, 5.07], "O88": [11.36, 4.04, 0.97], "O89": [6.97, 5.4, 7.21], "Si92": [3.04, 3.75, 10.68], "Si93": [2.08, 5.26, 2.2], "Si94": [9.28, -0.26, 1.26], "Si96": [10.99, 5.53, 1.57], "Si97": [5.15, 9.88, 8.62], "Si98": [8.54, 8.51, 6.12], "Si99": [9.63, 10.05, 3.85], "Si100": [4.7, 8.88, -0.08], "Si101": [7.14, 7.1, 0.36], "Si102": [11.59, 9.78, 8.09], "Si104": [8.48, 2.67, 9.49], "Si105": [3.33, 5.85, 4.53], "Si106": [4.63, 0.52, 5.25], "Si107": [8.26, 5.69, 2.85], "Bi108": [2.75, 8.53, 5.98]}}, {"charge": "−1", "unpaired_electrons": 0, "carriers": "on or beside the defect", "lowest_of_the_charges_tried_at_fermi_levels": "above 1.57 eV and below 5.65 eV", "formation_energy_in_r2scan_ev": 9.27, "correction_included_in_hse06_ev": 0.14, "bonds_of_the_added_Bi": "O at 2.18, O at 2.19, O at 2.24, O at 2.41, O at 2.43, O at 2.57 Å", "other_minima": [{"uncorrected_energy_over_this_in_hse06_ev": 0.12, "unpaired_electrons": 0}], "unpaired_electrons_tried_in_either_method": [0, 2], "starts": {"HSE06": 2, "r²SCAN": 41}, "largest_force_ev_per_angstrom": 0.042, "relaxed_positions_of_atoms_that_moved_over_0.15_angstrom": {"Hf3": [0.65, 6.08, 6.74], "Hf4": [2.98, 6.4, 9.5], "Hf5": [1.13, 9.39, -0.2], "Hf6": [3.49, 2.71, 3.36], "Hf7": [0.21, 1.72, 1.7], "Hf9": [3.5, 0.88, 0.4], "Hf11": [5.52, 6.99, 6.9], "O18": [0.92, 11.44, 2.89], "O20": [1.54, 9.15, 1.72], "O21": [9.38, 7.33, 6.77], "O22": [10.29, 0.94, 1.43], "O24": [3.2, 8.3, -0.56], "O25": [11.98, 2.49, 9.81], "O26": [6.97, 8.01, 6.25], "O27": [2.55, 6.48, 7.66], "O28": [1.2, 7.39, 10.04], "O29": [8.84, 8.84, 4.61], "O30": [7.36, 1.34, 6.73], "O31": [5.04, 6.55, 8.8], "O32": [0.73, 5.99, 1.74], "O33": [4.51, 6.71, 5.23], "O34": [7.69, 6.85, 1.84], "O35": [8.64, 7.58, 10.72], "O36": [-0.52, 2.8, 3.15], "O37": [8.07, 5.93, 4.42], "O39": [4.62, 8.8, 7.53], "O41": [6.15, 10.9, 7.92], "O43": [4.82, 3.99, 7.53], "O47": [0.74, 8.17, 6.8], "O48": [7.59, 4.35, 2.38], "O49": [1.73, 0.09, 11.37], "O50": [9.87, 5.64, 2.67], "O51": [3.72, 4.29, 4.9], "O52": [1.58, 9.74, 4.52], "O53": [8.59, -0.76, 2.68], "O54": [9.25, 0.36, 5.02], "O55": [3.97, 10.79, 9.34], "O56": [8.41, 9.97, 6.89], "O57": [7.09, 3.18, 8.72], "O58": [1.88, 4.6, 9.89], "O60": [4.28, 4.63, 10.16], "O61": [3.26, 6.12, 2.91], "O63": [1.45, 4.21, 6.63], "O64": [11.21, 6.06, 8.83], "O65": [4.25, 10.13, 0.83], "O66": [9.15, 1.52, 8.67], "O67": [10.85, 5.93, 11.42], "O68": [11.06, 9.49, 3.58], "O69": [12.4, 10.41, 9.59], "O70": [4.8, 1.91, 6.09], "O74": [1.75, 4.11, 3.29], "O75": [9.48, 3.95, 9.61], "O77": [3.28, -0.22, 5.69], "O79": [10.57, 9.52, 0.37], "O80": [6.64, 3.25, 4.57], "O81": [5.72, 7.88, 0.59], "O82": [5.06, 3.5, 2.5], "O83": [5.83, 9.12, 9.83], "O84": [4.47, 1.01, 3.7], "O87": [1.91, 6.39, 5.07], "O88": [11.36, 4.05, 0.96], "O89": [6.94, 5.41, 7.18], "Si92": [3.03, 3.75, 10.68], "Si93": [2.08, 5.26, 2.21], "Si94": [9.25, -0.29, 1.28], "Si96": [10.99, 5.54, 1.55], "Si97": [5.11, 9.89, 8.62], "Si98": [8.49, 8.52, 6.14], "Si99": [9.58, 10.06, 3.86], "Si100": [4.69, 8.9, -0.09], "Si101": [7.14, 7.11, 0.32], "Si105": [3.33, 5.84, 4.54], "Bi108": [2.77, 8.63, 5.97]}}, {"charge": "−2", "unpaired_electrons": 1, "carriers": "on or beside the defect", "lowest_of_the_charges_tried_at_fermi_levels": "above 5.65 eV", "formation_energy_in_r2scan_ev": 14.04, "correction_included_in_hse06_ev": 0.66, "bonds_of_the_added_Bi": "O at 2.17, O at 2.22, O at 2.47, O at 2.56 Å", "atoms_with_most_spin": [{"atom": "Bi108", "spin": 0.53}], "unpaired_electrons_tried_in_either_method": [1], "starts": {"HSE06": 2, "r²SCAN": 31}, "largest_force_ev_per_angstrom": 0.012, "relaxed_positions_of_atoms_that_moved_over_0.15_angstrom": {"Hf2": [8.79, 5.58, 6.14], "Hf4": [2.88, 6.45, 9.55], "Hf6": [3.54, 2.84, 3.3], "Hf11": [5.66, 7.06, 6.82], "Hf12": [10.48, 7.51, 10.21], "Hf14": [11.32, 4.29, 10.04], "Hf15": [1.48, 0.34, 5.44], "Hf16": [5.94, 4.88, 9.14], "O18": [1.11, 11.36, 2.99], "O20": [1.47, 9.17, 1.55], "O21": [9.83, 7.41, 6.61], "O23": [2.82, 4.48, 1.05], "O24": [3.46, 7.97, -0.45], "O25": [11.91, 2.5, 9.64], "O26": [7.44, 7.53, 6.17], "O27": [2.32, 6.38, 7.7], "O28": [1.12, 7.52, 10.11], "O29": [8.91, 8.96, 4.63], "O30": [7.46, 1.33, 6.75], "O31": [4.92, 6.56, 8.59], "O32": [0.76, 5.97, 1.66], "O33": [4.44, 6.86, 5.31], "O34": [7.76, 6.68, 1.82], "O35": [8.59, 7.37, 10.69], "O36": [-0.46, 2.64, 3.17], "O37": [8.1, 5.79, 4.36], "O38": [10.8, 5.25, 5.79], "O39": [5.19, 8.94, 7.42], "O40": [11.46, 2.1, 6.18], "O41": [6.29, 11.1, 8.07], "O42": [2.65, 1.93, 7.82], "O43": [4.89, 4.04, 7.45], "O44": [1.49, -0.32, 7.33], "O45": [10.17, 8.96, 8.93], "O47": [0.59, 8.23, 7.08], "O48": [7.76, 4.16, 2.34], "O50": [9.98, 5.53, 2.7], "O51": [3.72, 4.44, 4.82], "O52": [1.67, 9.47, 4.41], "O53": [8.49, -0.66, 2.73], "O54": [9.3, 0.5, 4.98], "O55": [4.0, 10.74, 9.29], "O57": [7.04, 3.2, 8.76], "O58": [1.78, 4.66, 10.07], "O60": [4.17, 4.65, 10.05], "O61": [3.19, 6.26, 2.96], "O62": [3.04, 2.22, 10.48], "O63": [1.39, 4.2, 6.55], "O64": [11.14, 6.01, 8.84], "O65": [4.19, 10.09, 0.83], "O67": [10.83, 5.82, 11.45], "O68": [11.04, 9.58, 3.45], "O69": [12.18, 10.48, 9.45], "O70": [4.88, 1.97, 6.09], "O71": [7.04, 1.77, 2.22], "O72": [10.83, 10.8, 7.06], "O73": [6.85, 5.49, 10.77], "O74": [1.71, 4.14, 3.27], "O75": [9.4, 4.02, 9.76], "O77": [3.39, -0.18, 5.56], "O80": [6.7, 3.22, 4.56], "O81": [5.87, 8.0, 0.77], "O82": [5.15, 3.58, 2.47], "O83": [5.9, 9.13, 9.92], "O84": [4.58, 1.17, 3.67], "O87": [1.8, 6.43, 5.1], "O89": [6.97, 5.38, 7.25], "Si90": [6.64, 3.17, 2.95], "Si92": [3.0, 3.78, 10.74], "Si93": [2.1, 5.31, 2.23], "Si95": [0.99, 9.71, 2.98], "Si97": [5.31, 9.97, 8.69], "Si98": [8.72, 8.51, 6.14], "Si99": [9.61, 10.19, 3.86], "Si100": [4.74, 8.84, -0.01], "Si101": [7.1, 7.01, 0.37], "Si102": [11.33, 9.8, 8.19], "Si104": [8.42, 2.75, 9.55], "Si105": [3.27, 6.0, 4.59], "Si106": [4.72, 0.61, 5.17], "Si107": [8.36, 5.56, 2.8], "Bi108": [2.71, 8.67, 6.86]}}]}